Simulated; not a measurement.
{"formula": "YSc2In", "space_group": "Immm", "property": "Bader charges", "method": {"name": "r²SCAN, with Bader's analysis of the density", "program": "our DFT code", "known_error": "In our tests on over 100 crystals, our DFT code's and VASP's mean charges of an element differed by 0.01 e in the median, and by about 0.3 e at most, in perchlorates, where our DFT code's match a calculation with all the electrons."}, "notes": ["A Bader charge is not an oxidation state: in a salt it's usually smaller, and in an alloy it also counts how the atoms share the space.", "Our own script averages the atoms' charges, and gives any maximum of the density on a bond between two like atoms of a non-metal or metalloid to those atoms.", "Electrons between the atoms, as in an electride, count as an atom's unless the density has a maximum there."], "caution": "Some of these results are doubtful; see the notes after them.", "values": {"mean_charges_e": {"Y": null, "Sc": null, "In": -2.14}, "mean_basin_volumes_Å3": {"Y": 20.2, "Sc": 19.2, "In": 39.4}, "electrons_outside_the_atoms_per_formula_unit": null}, "structure": {"cell": {"a": 3.665, "b": 5.185, "c": 10.908}, "sites": [["Y", "2a", 0, 0, 0], ["Sc", "4j", 0.5, 0, 0.2754], ["In", "2c", 0.5, 0.5, 0]], "relaxed_in": "r²SCAN", "starting_structure": "a calculated one from the Alexandria database"}, "ground_state": {"method": "r²SCAN", "program": "our DFT code", "energy_above_hull_meV_per_atom": 81, "magnetic_order": "none"}, "notes_on_the_results": {"notes": ["The density has maxima away from the nuclei, whose 0.65 electrons per formula unit belong to no atom.", "Some are so faint that a small change of the density could remove them. Y has +1.21 e with them and about +1.08 without and Sc has +0.79 e with them and about +0.53 without, so these charges are not settled.", "The basins leave out 5% of the cell, where the density is under 0.001 electrons per bohr³ or belongs to no atom."]}, "run_times": {"this_property": ["Our DFT code, r²SCAN single point with Bader charges (4 atoms, 1,944 k-points): 41 s on 4 vCPUs (Intel Xeon)."]}}